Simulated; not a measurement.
{"formula": "SrGdCuSe2S", "space_group": "Cmcm", "property": "effective masses", "method": {"name": "r²SCAN without spin–orbit coupling or phonons, as the bare bands' conductivity masses, averaged over each edge's carriers at 300 K", "program": "The DFT code and BoltzTraP2 26.3.1", "known_error": "We have no test on magnets, whose masses depend strongly on the functional."}, "notes": ["A carrier's mass is the harmonic mean over directions.", "The distance to the next band is the least at one k-point, among the states within 0.1 eV of the edge.", "Spin–orbit coupling on its heavy atoms can change the masses markedly.", "The moments are held in their order, which a real crystal may have lost at 300 K. Another order, even of nearly the same energy, can halve or double a heavy mass.", "Coordinates of k are in the reciprocal axes of the conventional cell.", "The remaining notes are on the crystal's structure and ground state.", "The gap in r²SCAN is typically 20 to 30% too narrow, by our tests.", "r²SCAN can choose the wrong magnetic order, or give one to a crystal that really has none."], "structure": {"cell": {"a": 4.062, "b": 13.406, "c": 10.414}, "sites": [["Sr", "4c", 0, 0.2616, 0.25], ["Gd", "4a", 0, 0, 0], ["Cu", "4c", 0, 0.5255, 0.25], ["Se", "8f", 0, 0.3577, 0.5685], ["S", "4c", 0, 0.9292, 0.25]], "relaxed_in": "r²SCAN", "starting_structure": "a calculated one from the Open Quantum Materials Database"}, "values": {"electron_mass_mₑ": 0.62, "electron_masses_by_direction_mₑ": {"along a": 0.34, "along b": 0.8, "along c": 1.6}, "electron_density_of_states_mass_mₑ": 0.72, "effective_density_of_conduction_states_at_300_K_per_cm3": 1.5e+19, "conduction_bottom_at": "zone-boundary point k = (0, 1, 0)", "distance_to_the_next_conduction_band_of_its_spin_eV": 0.52, "hole_mass_mₑ": 1.0, "hole_masses_by_direction_mₑ": {"along a": 0.63, "along b": 1.2, "along c": 1.9}, "hole_density_of_states_mass_mₑ": 1.2, "effective_density_of_valence_states_at_300_K_per_cm3": 3.4e+19, "valence_top_at": "Γ", "distance_to_the_next_valence_band_of_its_spin_eV": 0.0}, "ground_state": {"method": "r²SCAN", "program": "dft", "energy_above_hull_meV_per_atom": 0, "magnetic_order": "antiferromagnetic"}, "run_times": {"this_property": ["r²SCAN single point with band energies, 6 runs (12 atoms, 144 k-points, spin-polarised): from 16 s (bands at 56 k-points) to 96 s (bands at 171 k-points) on 16 vCPUs, summing to 4.1 min.", "BoltzTraP2, band interpolation and Boltzmann transport (12 atoms, 10 bands, 701 irreducible k-points): 25 s on 4 vCPUs (AMD EPYC).", "Together these used 68 vCPU-minutes."]}}